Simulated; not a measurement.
{"formula": "Ca2B8O15", "space_group": "P-1", "property": "band gap", "method": {"name": "HSE06, without phonons or spin–orbit coupling", "program": "dft", "known_error": "We have no test on such magnets, and in our tests on 44 magnetic insulators of 3d metals HSE06 missed the measured gap by 0.7 eV on average."}, "notes": ["The least direct gap is taken within one spin.", "Coordinates of k are in the reciprocal axes of the conventional cell.", "The remaining notes are on the crystal's structure and ground state.", "r²SCAN can choose the wrong magnetic order, or give one to a crystal that really has none."], "caution": "The crystal's structure or ground state is in some doubt; see the notes after the results.", "structure": {"cell": {"a": 6.465, "b": 9.434, "c": 9.769, "alpha": 115.43, "beta": 89.8, "gamma": 100.07}, "sites": [["Ca", "2i", 0.0214, 0.2025, 0.2498], ["Ca", "2i", 0.339, 0.1762, 0.678], ["B", "2i", 0.0324, 0.1585, 0.9298], ["B", "2i", 0.0873, 0.3969, 0.6342], ["B", "2i", 0.2249, 0.828, 0.4719], ["B", "2i", 0.26, 0.9526, 0.2821], ["B", "2i", 0.2597, 0.5402, 0.3411], ["B", "2i", 0.3086, 0.7521, 0.0198], ["B", "2i", 0.4264, 0.5993, 0.76], ["B", "2i", 0.4356, 0.8262, 0.6818], ["O", "2i", -0.0055, 0.7627, 0.4492], ["O", "2i", 0.0407, 0.9301, 0.2292], ["O", "2i", 0.0423, 0.4936, 0.3419], ["O", "2i", 0.1164, 0.7618, 0.968], ["O", "2i", 0.1003, 0.0476, 0.9901], ["O", "2i", 0.2148, 0.2608, 0.9167], ["O", "2i", 0.2813, 0.9565, 0.4307], ["O", "2i", 0.2904, 0.4368, 0.689], ["O", "2i", 0.2914, 0.8972, 0.6378], ["O", "2i", 0.3544, 0.115, 0.2952], ["O", "2i", 0.3404, 0.6981, 0.7023], ["O", "2i", 0.3445, 0.6979, 0.3897], ["O", "2i", 0.3692, 0.8312, 0.1734], ["O", "2i", 0.3583, 0.4152, 0.2879], ["O", "2i", 0.4385, 0.6667, 0.9233]], "relaxed_in": "r²SCAN", "starting_structure": "a calculated one from the Materials Project"}, "values": {"band_gap_eV": 3.37, "gap_type": "indirect, but nearly direct", "valence_top_at": "zone-boundary point k = (0.5, 0, 0)", "conduction_bottom_at": "zone-boundary point k = (0, 0, 0.5)", "least_direct_gap_eV": 3.38, "least_direct_gap_at": "zone-boundary point k = (0.5, 0, 0)", "sizes_of_the_largest_moments_within_atomic_spheres_μB": {"O": 0.55}}, "ground_state": {"method": "r²SCAN", "program": "dft", "energy_above_hull_meV_per_atom": 73, "band_gap_eV": 1.86, "magnetic_order": "ferromagnetic", "kind_of_order_is_decided_in_this_method": false}, "notes_on_the_results": {"notes": ["Both edges belong to the minority spin.", "The remaining notes are on the crystal's structure and ground state.", "The crystal's relaxation moved far from the starting structure.", "The magnetic order is undecided, since the lowest states are too close to rank with confidence.", "The gap depends on the order: in r²SCAN and on the same k-points, another state, with opposed spins and no net moment, has a gap that is 0.08 eV wider."]}, "run_times": {"this_property": ["HSE06 single point with band energies (50 atoms, 18 k-points, bands at 6 k-points, spin-polarised): 71 s on 32 vCPUs (AMD EPYC)."]}}